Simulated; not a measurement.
{"formula": "Mn3Ta2O8", "space_group": "I4_1/a", "property": "magnetic ground state among collinear orders", "method": {"name": "r²SCAN+U (U = 1.7 eV on Mn)", "program": "dft", "known_error": "On oxides and halides with a U in our tests, it told rightly whether a magnet has a net moment or is an antiferromagnet in 158 of 184, missed measured ordered moments by 0.3 μB on average, and gave an order to 10 of 11 that really have none. Its competing phases and elements may have used any of our builds. Put on one zero, their energies agreed within 0.13 meV per atom in nine of ten, but about one magnetic run in fifty ended in another state."}, "notes": ["The moments are spins alone, and a site's is that within a sphere whose radius is about 0.4 of its atom's shortest bond.", "A label such as Mn1 counts that element's sites, in the structure's order.", "The values with spin–orbit coupling rest on a further run, with no atom moved and the spins started along c. All the others leave it out.", "A real form can lie above another if it is made at high pressure or temperature. DFT can also misrank two forms, as r²SCAN puts rutile above anatase, and hcp Co above bcc.", "In our tests on oxides of divalent Mn or Ni, the gap in r²SCAN with a U was mostly too narrow, by up to 1.8 eV."], "caution": "Some of these results are doubtful; see the notes after them.", "structure": {"origin_choice": 2, "cell": {"a": 11.274, "c": 9.83}, "sites": [["Mn", "4a", 0, 0.25, 0.125], ["Mn", "4b", 0, 0.25, 0.625], ["Mn", "16f", 0.1156, 0.0443, 0.4065], ["Ta", "16f", 0.0762, 0.0549, 0.8705], ["O", "16f", 0.0374, 0.3968, 0.0194], ["O", "16f", 0.0504, 0.3785, 0.466], ["O", "16f", 0.062, 0.4472, 0.7534], ["O", "16f", 0.1777, 0.4609, 0.2454]], "relaxed_in": "r²SCAN+U (U = 1.7 eV on Mn)", "starting_structure": "a measured one from the Crystallography Open Database"}, "values": {"magnetic_order": "antiferromagnetic", "kind_of_order_is_decided_in_this_method": true, "net_moment_μB_per_formula_unit": 0.0, "site_moments_μB": {"Mn1": [3.96, -3.96], "Mn2": [4.3, -4.3], "Mn3": [4.07, -4.07], "O1": [0.04, -0.04]}, "with_spin_orbit": {"sizes_of_spin_moments_μB": {"Mn": {"from": 3.96, "to": 4.3}}}, "without_it_on_the_same_k_points": {"sizes_of_spin_moments_μB": {"Mn": {"from": 3.96, "to": 4.3}}}, "list_of_orders": [{"order": "the ground state's order (spins opposed in all of the Mn3–Mn3 pairs at 3.34 Å, none of the Mn1–Mn3 pairs at 3.84 Å and all of the Mn1–Mn2 pairs at 4.91 Å)", "energy_meV_per_magnetic_atom": -20}, {"order": "spins opposed in all of the Mn3–Mn3 pairs at 3.34 Å, all of the Mn1–Mn3 pairs at 3.84 Å and none of the Mn1–Mn2 pairs at 4.91 Å", "energy_meV_per_magnetic_atom": -19.6}, {"order": "spins opposed in 2/3 of the Mn3–Mn3 pairs at 3.34 Å, half of the Mn1–Mn3 pairs at 3.84 Å and all of the Mn1–Mn2 pairs at 4.91 Å", "energy_meV_per_magnetic_atom": -19.5}, {"order": "parallel spins", "energy_meV_per_magnetic_atom": 0}]}, "ground_state": {"method": "r²SCAN+U", "program": "dft", "energy_above_hull_meV_per_atom": 24}, "notes_on_the_results": {"notes": ["By their coarse meshes of k-points, the list's energies can be several meV off.", "Another structure of this formula, one built by analogy with a form of Zn₂MnTa₂O₈, in space group C2/c, lies 19 meV per atom below the crystal.", "Spins are opposed in all of the Mn3–Mn3 pairs at 3.34 Å and in all of the Mn2–Mn3 pairs at 3.42 Å.", "This is the lowest state found from 62 collinear starts. The list's distances and energies, per Mn, are from rougher runs with fewer k-points, on the structure relaxed from parallel spins. With the full k-points, and relaxed only where that promised a gain, this state lies 20 meV per Mn below parallel spins. Relaxing this order promised next to no gain, so its structure is the one to which the parallel start relaxed. The list leaves out further states, from −19.4 up."]}}